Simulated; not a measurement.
{"formula": "SrZrO3", "space_group": "I4/mcm", "property": "band gap under pressure", "method": {"name": "r²SCAN, from cells of slightly less and more volume with the shape and atoms relaxed, at 0 K", "program": "dft", "known_error": "In our tests of r²SCAN on nine mostly stiff crystals without moments, the gap's dE/d ln V was on average 1.0 eV from the measured one and its dE/dP 7 meV per GPa, though a soft crystal's error per GPa can be many times that."}, "notes": ["The remaining notes are on the crystal's structure and ground state.", "A real form can lie above another if it is made at high pressure or temperature. DFT can also misrank two forms, as r²SCAN puts rutile above anatase, and hcp Co above bcc.", "The gap in r²SCAN is typically 20 to 30% too narrow, by our tests."], "caution": "Some of these results are doubtful; see the notes after them.", "structure": {"cell": {"a": 5.771, "c": 8.358}, "sites": [["Sr", "4b", 0, 0.5, 0.25], ["Zr", "4c", 0, 0, 0], ["O", "4a", 0, 0, 0.25], ["O", "8h", 0.192, 0.692, 0]], "relaxed_in": "r²SCAN", "starting_structure": "a calculated one from the Materials Project"}, "values": {"gap_slope_with_pressure_meV_per_GPa": 24.7, "gap_slope_with_log_volume_eV": -3.84, "least_direct_gap_slope_with_log_volume_eV": null, "hydrostatic_bulk_modulus_GPa": 155}, "measured": ["Measured on SrZrO3 (Pnma): bulk modulus 157 GPa (powder, quoted from McKnight et al. and Knight and Bull)."], "ground_state": {"method": "r²SCAN", "program": "dft", "energy_above_hull_meV_per_atom": 10, "band_gap_eV": 4.23, "magnetic_order": "none"}, "notes_on_the_results": {"notes": ["With 2% less and more volume (steps of 0.02 in ln V), and the shape and atoms relaxed, the pressure changes by +3.23 and −2.99 GPa, which is a bulk modulus of 155 GPa. Each 1% of volume changes a by 0.39% and c by 0.23%.", "The r²SCAN gap changes by +77 meV when squeezed and by −76 meV when stretched, so dE/d ln V is −3.84 eV and dE/dP is 24.7 meV per GPa.", "The least direct gap changes by +65 meV when squeezed and by −83 meV when stretched. Those make no single slope. The squeezed side alone gives a dE/d ln V of −3.26 eV and the stretched side −4.15, and neither counts as a result.", "Its elastic constants didn't settle whether the structure is mechanically stable, and these results are for it with its symmetry kept.", "The remaining notes are on the crystal's structure and ground state.", "The crystal lies 10 meV per atom above another structure of this formula, a measured one (COD 1528398) in space group Pnma."]}, "run_times": {"this_property": ["r²SCAN relaxation in a fixed cell, 5 runs (10 atoms, 7×7×7 k-mesh): from 3 s (1 step) to 8 s (2 steps) on 16 vCPUs (AMD EPYC), summing to 24 s.", "r²SCAN single point with band energies, 3 runs (10 atoms, 75 k-points, bands at 39 k-points): 4 to 5 s each on 4 vCPUs (AMD EPYC), summing to 13 s.", "Together these used 7.3 vCPU-minutes."]}}